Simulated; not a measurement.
{"formula": "BaTi2Nb2O6", "space_group": "P4/mmm", "property": "optical response and colour of a metal", "method": {"name": "r²SCAN+U (U = 1.4 eV on Ti)", "program": "dft", "known_error": "In our tests on 21 metals, its reflectance near 633 nm missed the measured one by 4 percentage points in the median, but by 19 to 28 in copper, TiN and AuAl₂, and in an earlier test by 38 in VN."}, "notes": ["The spectrum is that of independent particles, without local fields or spin–orbit coupling. The free electrons' damping isn't calculated, but taken as 0.1 eV. The transitions between bands are smeared by 0.1 eV, and their lifetimes, which would smooth peaks and dips, are left out.", "A reflectance is a flat surface's at normal incidence, and the colour is that of its mirror reflection in daylight. They and ε are means over polarisations. The film is free-standing and has that mean ε, and the sunlight is AM1.5G. The sphere is far smaller than the wavelength, and a value for a range is a mean over photon energy.", "Correlation, which makes the electrons of a narrow d band heavier, is left out, so the real plasma energies are probably lower.", "The lowest plasmon is taken as the first energy at which ε₁ rises through zero with an ε₂ under 2, or under 5 if that zero is sharp. The strongest peak of energy loss can lie far higher."], "caution": "The crystal's structure or ground state is in some doubt; see the notes after the results.", "values": {"unscreened_plasma_energy_of_free_electrons_eV": 1.86, "least_unscreened_plasma_energy_over_polarisations_eV": 0.8, "polarisation_of_plasmon_and_onset": "across c", "lowest_plasmon_eV": 0.99, "interband_onset_eV": null, "width_of_clear_window_above_plasmon_eV": 0.0, "reflectance_percent": {"450 nm": 36, "550 nm": 41, "633 nm": 39, "650 nm": 40}, "permittivity_at_633_nm": {"ε1": 6.1, "ε2": 12}, "interband_ε2": {"0.5 eV": 12, "0.75 eV": 16, "1 eV": 9.3, "1.25 eV": 7.9, "1.5 eV": 6.9, "2 eV": 12, "3 eV": 6.1, "5 eV": 5.7}, "colour_CIELAB": {"L*": 69, "a*": -3, "b*": 5, "C*": 6}, "sunlight_absorbed_by_an_opaque_piece_percent": 60, "daylight_through_a_10_nm_film_percent": 36, "width_of_hyperbolic_range_eV": 0.25, "absorption_of_a_small_sphere_in_water_um2_per_um3": {"400 to 700 nm": 21, "700 to 1350 nm": 8.3}, "mean_interband_ε2_from_800_to_2500_nm": 10}, "structure": {"cell": {"a": 4.105, "c": 8.212}, "sites": [["Ba", "1a", 0, 0, 0], ["Ti", "2h", 0.5, 0.5, 0.2389], ["Nb", "2e", 0, 0.5, 0.5], ["O", "1b", 0, 0, 0.5], ["O", "1c", 0.5, 0.5, 0], ["O", "4i", 0, 0.5, 0.2439]], "relaxed_in": "r²SCAN+U (U = 1.4 eV on Ti)", "starting_structure": "a calculated one, made by putting other elements into a structure from the Materials Project or the Crystallography Open Database and relaxing it with the learned potential PET-OMat"}, "ground_state": {"method": "r²SCAN+U", "program": "dft", "energy_above_hull_meV_per_atom": 41, "magnetic_order": "none"}, "notes_on_the_results": {"notes": ["The free electrons' plasma energy is 1.86 eV (2.2 across c and 0.8 along c). The plasmon is given for light polarised across c, where the crystal conducts best. With the transitions between bands, the lowest plasmon lies at 0.99 eV, where that polarisation's ε₁ rises through zero and ε₂, with the free electrons' part, is 2.8. With such a loss a zero counts only if its width is under a fifth of its energy, and this one's width is 0.16 eV, which depends on the assumed damping. By axis, the lowest plasmons are: 0.99 eV across c and none under 8 eV (a zero at 1.44 eV is too damped) along c.", "Up to 8 eV, the mean ε₂ of the transitions between bands has local peaks of 13 at 2.2 eV, 5.5 at 3.9 eV and 6.9 at 5.2 eV. For light polarised across c, the ε₂ of the transitions between bands is already over 1 at 0.3 eV, the lowest energy that is looked at, so no onset is given. It is over 1 at the plasmon, so no clear window, in which it would stay under 1, opens there.", "At 633 nm, depending on the polarisation, it reflects 42% across c and 34% along c, a contrast of 8 points.", "Between 0.5 and 5 eV, a small sphere of it in water absorbs with its most prominent peak at 3.12 eV, where its cross-section for each volume is 39 μm² per μm³ and ε is −0.47 + 5.5i for the polarisation that absorbs most. The sphere's plasmon needs ε₁ near −3.5 and a small ε₂.", "From 0.39 eV to 0.64 eV the crystal is hyperbolic: ε₁ is negative for one polarisation and positive for another, and in both larger in size than ε₂. The loss matters least at 0.52 eV, where ε is −46 + 11i across c and 29 + 18i along c. Its lower end is set by the positive ε₁, and just beyond it ε is 19 + 19i along c. Its upper end is set by the positive ε₁, and just beyond it ε is 32 + 33i along c.", "The remaining notes are on the crystal's structure and ground state.", "The crystal comes out as a metal with its U, which suits insulators: a U favours moments, and an order of charges or orbitals that would open a gap can be missed."]}, "run_times": {"this_property": ["r²SCAN+U single point with independent-particle optics (11 atoms, 648 k-points, 324-point k-mesh for the optics, 118 bands, k·p interpolation between the k-points): 99 s on 4 vCPUs (Intel Xeon)."]}}